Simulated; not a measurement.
{"material": "amorphous Sc₀.₆Hf₀.₄O₁.₇ on GaN", "family": "amorphous insulators on GaN and silicon carbide", "design": {"channel": "GaN", "host": "Sc", "guest": "Hf", "share": 0.4, "nitrogen": 0}, "what": "one periodic stack of amorphous Sc₀.₆Hf₀.₄O₁.₇ and GaN(0001), with two interfaces", "formula": "Ga120Hf16Sc24H18N120O77", "method": "Quenched from the melt with the learned potential PET-MAD, and partly relaxed in r²SCAN with the channel's inner planes held. The barriers use this stack's line-up, HSE06 edges for the channel, and dielectric-dependent PBE0 edges for the vibrating glass. The channel is two mirrored halves, whose backs are capped with hydrogen and face each other across a gap.", "check_against_measurements": {"summary": "Barriers for holes were compared with 18 photoemission values from three groups, mostly of simple oxides on GaN. A change of insulator within one group's values was 0.63 eV off, against 1.03 eV for predicting no change, but among the metal oxides alone it was hardly better than predicting no change. Barriers for electrons failed the same check (1.6 eV off, no better than no change), and oxynitrides, the interface's own dipole and the other properties are unchecked.", "properties": {"barrier for holes": {"bar": "missed, with an error in a change of 0.63 eV, where 0.5 was allowed and predicting no change gives 1.03", "least_change_taken_as_resolved": "0.65 eV"}}, "failed": {"barrier for electrons": "an error in a change of 1.63 eV, against a bar of 0.50 and 1.60 for predicting no change"}}, "caveats": ["The hybrid's gaps of these glasses can miss those of real films by about 2 eV either way. Silica's is 9.9 eV against a measured 8.9 (Afanas'ev and Stesmans, 2000), and MgO's barriers on GaN are 2.3 eV for holes and 0.1 for electrons, against a measured 1.2 and 2.8 (Supardan and colleagues, 2019)."], "caution": "Some of these results are doubtful; see the notes after them.", "quench_ps": 13.8, "barriers_ev": {"electrons": 1.84, "holes": 1.109}, "r2scan_gap_at_one_k_point_ev": 2.422, "largest_force_left_ev_angstrom": 0.061, "structure_from_learned_potential": {"lattice_angstrom": [[9.567, 5.524, 0.0], [-9.567, 5.524, 0.0], [0.0, 0.0, 46.593]], "sites_fractional": [["Ga", 0.0007, 0.5043, 0.6036], ["Ga", 0.17, 0.8362, 0.601], ["Ga", 0.002, 0.005, 0.6005], ["Ga", 0.1683, 0.337, 0.6013], ["Ga", 0.3369, 0.6712, 0.6024], ["Ga", 0.3349, 0.1704, 0.6007], ["Ga", 0.5025, 0.5036, 0.6023], ["Ga", 0.6688, 0.8372, 0.6032], ["Ga", 0.5038, 0.0029, 0.6021], ["Ga", 0.67, 0.337, 0.6029], ["Ga", 0.8342, 0.6674, 0.6028], ["Ga", 0.8349, 0.1717, 0.6024], ["N", 0.1682, 0.6672, 0.5885], ["N", 0.3366, 0.0037, 0.5885], ["N", 0.1682, 0.171, 0.5874], ["N", 0.3358, 0.5035, 0.5888], ["N", 0.5022, 0.8353, 0.5882], ["N", 0.5042, 0.3377, 0.5884], ["N", 0.6695, 0.6698, 0.5888], ["N", 0.834, 0.0042, 0.5888], ["N", 0.6687, 0.1716, 0.5882], ["N", 0.8353, 0.5028, 0.589], ["N", 0.9999, 0.835, 0.5885], ["N", 0.0024, 0.339, 0.5886], ["Ga", 0.1667, 0.666, 0.5466], ["Ga", 0.3341, 0.0004, 0.5464], ["Ga", 0.167, 0.1674, 0.5459], ["Ga", 0.3339, 0.5006, 0.5466], ["Ga", 0.5004, 0.8334, 0.5466], ["Ga", 0.5012, 0.3343, 0.5465], ["Ga", 0.6672, 0.6673, 0.5468], ["Ga", 0.8328, 0.0004, 0.5467], ["Ga", 0.667, 0.1675, 0.5466], ["Ga", 0.8337, 0.5002, 0.5468], ["Ga", 0.9996, 0.833, 0.5465], ["Ga", 0.0001, 0.3343, 0.5467], ["N", 0.0, 0.5, 0.5327], ["N", 0.1667, 0.8333, 0.5327], ["N", 0.0, 0.0, 0.5327], ["N", 0.1667, 0.3333, 0.5327], ["N", 0.3333, 0.6667, 0.5327], ["N", 0.3333, 0.1667, 0.5327], ["N", 0.5, 0.5, 0.5327], ["N", 0.6667, 0.8333, 0.5327], ["N", 0.5, 0.0, 0.5327], ["N", 0.6667, 0.3333, 0.5327], ["N", 0.8333, 0.6667, 0.5327], ["N", 0.8333, 0.1667, 0.5327], ["Ga", 0.0, 0.5, 0.4907], ["Ga", 0.1667, 0.8333, 0.4907], ["Ga", 0.0, 0.0, 0.4907], ["Ga", 0.1667, 0.3333, 0.4907], ["Ga", 0.3333, 0.6667, 0.4907], ["Ga", 0.3333, 0.1667, 0.4907], ["Ga", 0.5, 0.5, 0.4907], ["Ga", 0.6667, 0.8333, 0.4907], ["Ga", 0.5, 0.0, 0.4907], ["Ga", 0.6667, 0.3333, 0.4907], ["Ga", 0.8333, 0.6667, 0.4907], ["Ga", 0.8333, 0.1667, 0.4907], ["N", 0.1667, 0.6667, 0.477], ["N", 0.3333, 1.0, 0.477], ["N", 0.1667, 0.1667, 0.477], ["N", 0.3333, 0.5, 0.477], ["N", 0.5, 0.8333, 0.477], ["N", 0.5, 0.3333, 0.477], ["N", 0.6667, 0.6667, 0.477], ["N", 0.8333, 1.0, 0.477], ["N", 0.6667, 0.1667, 0.477], ["N", 0.8333, 0.5, 0.477], ["N", 0.0, 0.8333, 0.477], ["N", 1.0, 0.3333, 0.477], ["Ga", 0.1667, 0.6667, 0.435], ["Ga", 0.3333, 1.0, 0.435], ["Ga", 0.1667, 0.1667, 0.435], ["Ga", 0.3333, 0.5, 0.435], ["Ga", 0.5, 0.8333, 0.435], ["Ga", 0.5, 0.3333, 0.435], ["Ga", 0.6667, 0.6667, 0.435], ["Ga", 0.8333, 1.0, 0.435], ["Ga", 0.6667, 0.1667, 0.435], ["Ga", 0.8333, 0.5, 0.435], ["Ga", 0.0, 0.8333, 0.435], ["Ga", 1.0, 0.3333, 0.435], ["N", 0.0, 0.5, 0.4212], ["N", 0.1667, 0.8333, 0.4212], ["N", 0.0, 0.0, 0.4212], ["N", 0.1667, 0.3333, 0.4212], ["N", 0.3333, 0.6667, 0.4212], ["N", 0.3333, 0.1667, 0.4212], ["N", 0.5, 0.5, 0.4212], ["N", 0.6667, 0.8333, 0.4212], ["N", 0.5, 0.0, 0.4212], ["N", 0.6667, 0.3333, 0.4212], ["N", 0.8333, 0.6667, 0.4212], ["N", 0.8333, 0.1667, 0.4212], ["Ga", 0.0, 0.5, 0.3792], ["Ga", 0.1667, 0.8333, 0.3792], ["Ga", 0.0, 0.0, 0.3792], ["Ga", 0.1667, 0.3333, 0.3792], ["Ga", 0.3333, 0.6667, 0.3792], ["Ga", 0.3333, 0.1667, 0.3792], ["Ga", 0.5, 0.5, 0.3792], ["Ga", 0.6667, 0.8333, 0.3792], ["Ga", 0.5, 0.0, 0.3792], ["Ga", 0.6667, 0.3333, 0.3792], ["Ga", 0.8333, 0.6667, 0.3792], ["Ga", 0.8333, 0.1667, 0.3792], ["N", 0.1667, 0.6667, 0.3655], ["N", 0.3333, 1.0, 0.3655], ["N", 0.1667, 0.1667, 0.3655], ["N", 0.3333, 0.5, 0.3655], ["N", 0.5, 0.8333, 0.3655], ["N", 0.5, 0.3333, 0.3655], ["N", 0.6667, 0.6667, 0.3655], ["N", 0.8333, 1.0, 0.3655], ["N", 0.6667, 0.1667, 0.3655], ["N", 0.8333, 0.5, 0.3655], ["N", 0.0, 0.8333, 0.3655], ["N", 1.0, 0.3333, 0.3655], ["H", 0.3333, 1.0, 0.3436], ["H", 0.1667, 0.1667, 0.3436], ["H", 0.3333, 0.5, 0.3436], ["H", 0.5, 0.8333, 0.3436], ["H", 0.6667, 0.6667, 0.3436], ["H", 0.6667, 0.1667, 0.3436], ["H", 0.8333, 0.5, 0.3436], ["H", 0.0, 0.8333, 0.3436], ["H", 1.0, 0.3333, 0.3436], ["Ga", 0.0024, 0.4976, 0.9985], ["Ga", 0.1715, 0.8318, 0.0018], ["Ga", 0.0017, 0.9979, 0.0019], ["Ga", 0.1662, 0.3294, 0.9983], ["Ga", 0.3358, 0.6654, 0.0008], ["Ga", 0.3422, 0.1689, 0.0021], ["Ga", 0.5039, 0.4984, 0.9988], ["Ga", 0.6712, 0.8309, 1.0], ["Ga", 0.5045, 0.0004, 0.9995], ["Ga", 0.6718, 0.3329, 0.9995], ["Ga", 0.8347, 0.6617, 0.0017], ["Ga", 0.8387, 0.1659, 0.9994], ["N", 0.1679, 0.6629, 0.0138], ["N", 0.3393, 0.0002, 0.0148], ["N", 0.1706, 0.1665, 0.0136], ["N", 0.3346, 0.4965, 0.0125], ["N", 0.5038, 0.8325, 0.0133], ["N", 0.5076, 0.3359, 0.0141], ["N", 0.6678, 0.6634, 0.0143], ["N", 0.8352, 0.9985, 0.014], ["N", 0.6708, 0.166, 0.0131], ["N", 0.8374, 0.4961, 0.0141], ["N", 0.003, 0.8313, 0.0143], ["N", 0.0026, 0.3327, 0.0135], ["Ga", 0.1663, 0.6654, 0.0558], ["Ga", 0.3346, 0.0002, 0.0562], ["Ga", 0.1672, 0.1674, 0.0557], ["Ga", 0.3334, 0.499, 0.0551], ["Ga", 0.5007, 0.8335, 0.0555], ["Ga", 0.5019, 0.3346, 0.0558], ["Ga", 0.6663, 0.666, 0.0558], ["Ga", 0.8331, 1.0, 0.0558], ["Ga", 0.6673, 0.1668, 0.0553], ["Ga", 0.834, 0.4989, 0.0557], ["Ga", 0.0004, 0.8331, 0.0561], ["Ga", 0.0004, 0.3335, 0.0552], ["N", 0.0, 0.5, 0.0695], ["N", 0.1667, 0.8333, 0.0695], ["N", 0.0, 0.0, 0.0695], ["N", 0.1667, 0.3333, 0.0695], ["N", 0.3333, 0.6667, 0.0695], ["N", 0.3333, 0.1667, 0.0695], ["N", 0.5, 0.5, 0.0695], ["N", 0.6667, 0.8333, 0.0695], ["N", 0.5, 0.0, 0.0695], ["N", 0.6667, 0.3333, 0.0695], ["N", 0.8333, 0.6667, 0.0695], ["N", 0.8333, 0.1667, 0.0695], ["Ga", 0.0, 0.5, 0.1115], ["Ga", 0.1667, 0.8333, 0.1115], ["Ga", 0.0, 0.0, 0.1115], ["Ga", 0.1667, 0.3333, 0.1115], ["Ga", 0.3333, 0.6667, 0.1115], ["Ga", 0.3333, 0.1667, 0.1115], ["Ga", 0.5, 0.5, 0.1115], ["Ga", 0.6667, 0.8333, 0.1115], ["Ga", 0.5, 0.0, 0.1115], ["Ga", 0.6667, 0.3333, 0.1115], ["Ga", 0.8333, 0.6667, 0.1115], ["Ga", 0.8333, 0.1667, 0.1115], ["N", 0.1667, 0.6667, 0.1252], ["N", 0.3333, 1.0, 0.1252], ["N", 0.1667, 0.1667, 0.1252], ["N", 0.3333, 0.5, 0.1252], ["N", 0.5, 0.8333, 0.1252], ["N", 0.5, 0.3333, 0.1252], ["N", 0.6667, 0.6667, 0.1252], ["N", 0.8333, 1.0, 0.1252], ["N", 0.6667, 0.1667, 0.1252], ["N", 0.8333, 0.5, 0.1252], ["N", 0.0, 0.8333, 0.1252], ["N", 1.0, 0.3333, 0.1252], ["Ga", 0.1667, 0.6667, 0.1672], ["Ga", 0.3333, 1.0, 0.1672], ["Ga", 0.1667, 0.1667, 0.1672], ["Ga", 0.3333, 0.5, 0.1672], ["Ga", 0.5, 0.8333, 0.1672], ["Ga", 0.5, 0.3333, 0.1672], ["Ga", 0.6667, 0.6667, 0.1672], ["Ga", 0.8333, 1.0, 0.1672], ["Ga", 0.6667, 0.1667, 0.1672], ["Ga", 0.8333, 0.5, 0.1672], ["Ga", 0.0, 0.8333, 0.1672], ["Ga", 1.0, 0.3333, 0.1672], ["N", 0.0, 0.5, 0.181], ["N", 0.1667, 0.8333, 0.181], ["N", 0.0, 0.0, 0.181], ["N", 0.1667, 0.3333, 0.181], ["N", 0.3333, 0.6667, 0.181], ["N", 0.3333, 0.1667, 0.181], ["N", 0.5, 0.5, 0.181], ["N", 0.6667, 0.8333, 0.181], ["N", 0.5, 0.0, 0.181], ["N", 0.6667, 0.3333, 0.181], ["N", 0.8333, 0.6667, 0.181], ["N", 0.8333, 0.1667, 0.181], ["Ga", 0.0, 0.5, 0.223], ["Ga", 0.1667, 0.8333, 0.223], ["Ga", 0.0, 0.0, 0.223], ["Ga", 0.1667, 0.3333, 0.223], ["Ga", 0.3333, 0.6667, 0.223], ["Ga", 0.3333, 0.1667, 0.223], ["Ga", 0.5, 0.5, 0.223], ["Ga", 0.6667, 0.8333, 0.223], ["Ga", 0.5, 0.0, 0.223], ["Ga", 0.6667, 0.3333, 0.223], ["Ga", 0.8333, 0.6667, 0.223], ["Ga", 0.8333, 0.1667, 0.223], ["N", 0.1667, 0.6667, 0.2367], ["N", 0.3333, 1.0, 0.2367], ["N", 0.1667, 0.1667, 0.2367], ["N", 0.3333, 0.5, 0.2367], ["N", 0.5, 0.8333, 0.2367], ["N", 0.5, 0.3333, 0.2367], ["N", 0.6667, 0.6667, 0.2367], ["N", 0.8333, 1.0, 0.2367], ["N", 0.6667, 0.1667, 0.2367], ["N", 0.8333, 0.5, 0.2367], ["N", 0.0, 0.8333, 0.2367], ["N", 1.0, 0.3333, 0.2367], ["H", 0.3333, 1.0, 0.2586], ["H", 0.1667, 0.1667, 0.2586], ["H", 0.3333, 0.5, 0.2586], ["H", 0.5, 0.8333, 0.2586], ["H", 0.6667, 0.6667, 0.2586], ["H", 0.6667, 0.1667, 0.2586], ["H", 0.8333, 0.5, 0.2586], ["H", 0.0, 0.8333, 0.2586], ["H", 1.0, 0.3333, 0.2586], ["Sc", 0.375, 0.6856, 0.8771], ["O", 0.8072, 0.0784, 0.7989], ["O", 0.1588, 0.1785, 0.8605], ["O", 0.5035, 0.5054, 0.6425], ["Hf", 0.851, 0.9345, 0.7781], ["Sc", 0.8845, 0.2631, 0.8753], ["O", 0.5295, 0.1788, 0.9119], ["O", 0.5141, 0.9998, 0.9593], ["Sc", 0.1303, 0.9045, 0.7799], ["O", 0.334, 0.1975, 0.6397], ["O", 0.9128, 0.9631, 0.9092], ["O", 0.166, 0.8735, 0.7389], ["O", 0.492, 0.165, 0.6858], ["O", 0.837, 0.6658, 0.6437], ["Hf", 0.607, 0.2962, 0.8757], ["O", 0.3107, 0.0576, 0.7987], ["O", 0.0248, 0.0137, 0.6401], ["O", 0.8568, 0.823, 0.6926], ["O", 0.8484, 0.5528, 0.7279], ["Sc", 0.6837, 0.1654, 0.9346], ["O", 0.0658, 0.3224, 0.9031], ["O", 0.343, 0.5272, 0.9125], ["O", 0.4136, 0.1364, 0.7417], ["O", 0.419, 0.3182, 0.8896], ["O", 0.9748, 0.3927, 0.8384], ["O", 0.5881, 0.4417, 0.7819], ["O", 0.9377, 0.4404, 0.7869], ["Hf", 0.8397, 0.5131, 0.6784], ["O", 0.6821, 0.7141, 0.908], ["Hf", 0.3399, 0.9449, 0.8299], ["Sc", 0.8454, 0.5062, 0.9361], ["O", 0.5023, 0.9507, 0.8147], ["O", 0.5648, 0.8052, 0.8599], ["O", 0.5024, 0.4924, 0.9589], ["Sc", 0.1923, 0.0239, 0.9448], ["O", 0.6705, 0.0099, 0.6897], ["O", 0.1563, 0.7752, 0.8065], ["Hf", 0.9851, 0.1474, 0.9312], ["O", 0.6726, 0.4676, 0.9086], ["O", 0.0048, 0.4995, 0.9581], ["O", 0.8063, 0.346, 0.9023], ["O", 0.8391, 0.6502, 0.9627], ["O", 0.9277, 0.8144, 0.7631], ["Sc", 0.9599, 0.7602, 0.7245], ["Hf", 0.0068, 0.5826, 0.8204], ["Hf", 0.4981, 0.3307, 0.667], ["O", 0.1823, 0.1568, 0.9172], ["O", 0.3341, 0.3359, 0.6863], ["Hf", 0.3234, 0.0032, 0.7098], ["O", 0.5087, 0.6768, 0.6872], ["O", 0.1691, 0.51, 0.6856], ["O", 0.1993, 0.6704, 0.9107], ["O", 0.2036, 0.8547, 0.963], ["O", 0.1626, 0.3368, 0.6419], ["O", 0.3133, 0.5094, 0.856], ["Sc", 0.2806, 0.1039, 0.883], ["O", 0.0194, 0.9943, 0.8052], ["Sc", 0.4774, 0.2184, 0.778], ["Sc", 0.3435, 0.5174, 0.6696], ["Sc", 0.0121, 0.8445, 0.6602], ["O", 0.1334, 0.9275, 0.8603], ["Sc", 0.1655, 0.4927, 0.9363], ["O", 0.1604, 0.823, 0.64], ["O", 0.0196, 0.6956, 0.6871], ["O", 0.004, 0.994, 0.9614], ["O", 0.713, 0.2313, 0.8483], ["O", 0.8413, 0.0515, 0.8549], ["O", 0.6529, 0.4837, 0.8509], ["O", 0.3451, 0.8504, 0.6906], ["O", 0.3593, 0.177, 0.9626], ["Sc", 0.5145, 0.8485, 0.6679], ["Hf", 0.8142, 0.2562, 0.8095], ["O", 0.4961, 0.8212, 0.9132], ["Sc", 0.1876, 0.6917, 0.6674], ["Hf", 0.0012, 0.3421, 0.6676], ["Sc", 0.5157, 0.6623, 0.9367], ["O", 0.6818, 0.8077, 0.9609], ["O", 0.4308, 0.1189, 0.8559], ["Hf", 0.9935, 0.9973, 0.8473], ["O", 0.3401, 0.6771, 0.6427], ["O", 0.9369, 0.7045, 0.9108], ["Hf", 0.7763, 0.6342, 0.8797], ["O", 0.6573, 0.4997, 0.6869], ["O", 0.7875, 0.103, 0.9074], ["Sc", 0.8429, 0.8062, 0.9392], ["O", 0.137, 0.3212, 0.959], ["O", 0.5317, 0.0047, 0.6406], ["O", 0.8256, 0.8027, 0.856], ["O", 0.2548, 0.9388, 0.911], ["Sc", 0.6671, 0.5858, 0.812], ["O", 0.6804, 0.3351, 0.9587], ["O", 0.686, 0.7825, 0.7999], ["Sc", 0.8384, 0.0007, 0.7005], ["Sc", 0.6516, 0.9163, 0.8257], ["Sc", 0.6648, 0.1616, 0.6664], ["Hf", 0.2608, 0.3624, 0.8834], ["Sc", 0.5027, 0.3329, 0.935], ["O", 0.8429, 0.201, 0.6413], ["Sc", 0.7847, 0.4678, 0.7672], ["O", 0.954, 0.6249, 0.8597], ["O", 0.8376, 0.3373, 0.6889], ["O", 0.8429, 0.1582, 0.9598], ["Sc", 0.7211, 0.9082, 0.8894], ["O", 0.9961, 0.5085, 0.6445], ["O", 0.3365, 0.671, 0.9601], ["Hf", 0.1156, 0.7628, 0.8854], ["O", 0.268, 0.7737, 0.858], ["O", 0.6697, 0.3426, 0.6436], ["O", 0.6658, 0.8263, 0.6425], ["O", 0.167, 0.0112, 0.6883], ["Hf", 0.3516, 0.8443, 0.9367], ["O", 0.8479, 0.5992, 0.8037], ["O", 0.8498, 0.0072, 0.7408], ["Hf", 0.1687, 0.1714, 0.6662], ["O", 0.6745, 0.2592, 0.7827], ["O", 0.0115, 0.1811, 0.6877], ["Sc", 0.6707, 0.6792, 0.6673]]}, "structure_after_r2scan": {"lattice_angstrom": [[9.567, 5.524, 0.0], [-9.567, 5.524, 0.0], [0.0, 0.0, 46.593]], "sites_fractional": [["Ga", 0.998, 0.5022, 0.6037], ["Ga", 0.1671, 0.8338, 0.6011], ["Ga", 0.9994, 0.0025, 0.6004], ["Ga", 0.1652, 0.3347, 0.6013], ["Ga", 0.3338, 0.669, 0.6024], ["Ga", 0.3321, 0.1686, 0.6007], ["Ga", 0.4994, 0.5013, 0.6023], ["Ga", 0.6659, 0.8348, 0.6031], ["Ga", 0.5012, 0.0007, 0.6019], ["Ga", 0.6669, 0.3345, 0.6028], ["Ga", 0.8311, 0.6649, 0.6028], ["Ga", 0.832, 0.1695, 0.6023], ["N", 0.1655, 0.6652, 0.5886], ["N", 0.3338, 0.0017, 0.5885], ["N", 0.1657, 0.1693, 0.5874], ["N", 0.3331, 0.5014, 0.5888], ["N", 0.4996, 0.8331, 0.5881], ["N", 0.5015, 0.3357, 0.5884], ["N", 0.6669, 0.6676, 0.5888], ["N", 0.8316, 0.0022, 0.5888], ["N", 0.6662, 0.1695, 0.5882], ["N", 0.8328, 0.5005, 0.5891], ["N", 0.9975, 0.8327, 0.5884], ["N", 0.9997, 0.3371, 0.5886], ["Ga", 0.1664, 0.6658, 0.5467], ["Ga", 0.3338, 0.0002, 0.5465], ["Ga", 0.1666, 0.1673, 0.5459], ["Ga", 0.3336, 0.5005, 0.5467], ["Ga", 0.5001, 0.8332, 0.5466], ["Ga", 0.5009, 0.3342, 0.5466], ["Ga", 0.6669, 0.667, 0.5469], ["Ga", 0.8325, 0.0002, 0.5467], ["Ga", 0.6666, 0.1673, 0.5466], ["Ga", 0.8335, 0.5, 0.5469], ["Ga", 0.9993, 0.8327, 0.5465], ["Ga", 0.9999, 0.3342, 0.5468], ["N", 0.0, 0.5, 0.5327], ["N", 0.1667, 0.8333, 0.5327], ["N", 0.0, 0.0, 0.5327], ["N", 0.1667, 0.3333, 0.5327], ["N", 0.3333, 0.6667, 0.5327], ["N", 0.3333, 0.1667, 0.5327], ["N", 0.5, 0.5, 0.5327], ["N", 0.6667, 0.8333, 0.5327], ["N", 0.5, 0.0, 0.5327], ["N", 0.6667, 0.3333, 0.5327], ["N", 0.8333, 0.6667, 0.5327], ["N", 0.8333, 0.1667, 0.5327], ["Ga", 0.0, 0.5, 0.4907], ["Ga", 0.1667, 0.8333, 0.4907], ["Ga", 0.0, 0.0, 0.4907], ["Ga", 0.1667, 0.3333, 0.4907], ["Ga", 0.3333, 0.6667, 0.4907], ["Ga", 0.3333, 0.1667, 0.4907], ["Ga", 0.5, 0.5, 0.4907], ["Ga", 0.6667, 0.8333, 0.4907], ["Ga", 0.5, 0.0, 0.4907], ["Ga", 0.6667, 0.3333, 0.4907], ["Ga", 0.8333, 0.6667, 0.4907], ["Ga", 0.8333, 0.1667, 0.4907], ["N", 0.1667, 0.6667, 0.477], ["N", 0.3333, 1.0, 0.477], ["N", 0.1667, 0.1667, 0.477], ["N", 0.3333, 0.5, 0.477], ["N", 0.5, 0.8333, 0.477], ["N", 0.5, 0.3333, 0.477], ["N", 0.6667, 0.6667, 0.477], ["N", 0.8333, 1.0, 0.477], ["N", 0.6667, 0.1667, 0.477], ["N", 0.8333, 0.5, 0.477], ["N", 0.0, 0.8333, 0.477], ["N", 1.0, 0.3333, 0.477], ["Ga", 0.1667, 0.6667, 0.435], ["Ga", 0.3333, 1.0, 0.435], ["Ga", 0.1667, 0.1667, 0.435], ["Ga", 0.3333, 0.5, 0.435], ["Ga", 0.5, 0.8333, 0.435], ["Ga", 0.5, 0.3333, 0.435], ["Ga", 0.6667, 0.6667, 0.435], ["Ga", 0.8333, 1.0, 0.435], ["Ga", 0.6667, 0.1667, 0.435], ["Ga", 0.8333, 0.5, 0.435], ["Ga", 0.0, 0.8333, 0.435], ["Ga", 1.0, 0.3333, 0.435], ["N", 0.0, 0.5, 0.4212], ["N", 0.1667, 0.8333, 0.4212], ["N", 0.0, 0.0, 0.4212], ["N", 0.1667, 0.3333, 0.4212], ["N", 0.3333, 0.6667, 0.4212], ["N", 0.3333, 0.1667, 0.4212], ["N", 0.5, 0.5, 0.4212], ["N", 0.6667, 0.8333, 0.4212], ["N", 0.5, 0.0, 0.4212], ["N", 0.6667, 0.3333, 0.4212], ["N", 0.8333, 0.6667, 0.4212], ["N", 0.8333, 0.1667, 0.4212], ["Ga", 0.0, 0.5, 0.3792], ["Ga", 0.1667, 0.8333, 0.3792], ["Ga", 0.0, 0.0, 0.3792], ["Ga", 0.1667, 0.3333, 0.3792], ["Ga", 0.3333, 0.6667, 0.3792], ["Ga", 0.3333, 0.1667, 0.3792], ["Ga", 0.5, 0.5, 0.3792], ["Ga", 0.6667, 0.8333, 0.3792], ["Ga", 0.5, 0.0, 0.3792], ["Ga", 0.6667, 0.3333, 0.3792], ["Ga", 0.8333, 0.6667, 0.3792], ["Ga", 0.8333, 0.1667, 0.3792], ["N", 0.1667, 0.6667, 0.3655], ["N", 0.3333, 1.0, 0.3655], ["N", 0.1667, 0.1667, 0.3655], ["N", 0.3333, 0.5, 0.3655], ["N", 0.5, 0.8333, 0.3655], ["N", 0.5, 0.3333, 0.3655], ["N", 0.6667, 0.6667, 0.3655], ["N", 0.8333, 1.0, 0.3655], ["N", 0.6667, 0.1667, 0.3655], ["N", 0.8333, 0.5, 0.3655], ["N", 0.0, 0.8333, 0.3655], ["N", 1.0, 0.3333, 0.3655], ["H", 0.3333, 1.0, 0.3436], ["H", 0.1667, 0.1667, 0.3436], ["H", 0.3333, 0.5, 0.3436], ["H", 0.5, 0.8333, 0.3436], ["H", 0.6667, 0.6667, 0.3436], ["H", 0.6667, 0.1667, 0.3436], ["H", 0.8333, 0.5, 0.3436], ["H", 0.0, 0.8333, 0.3436], ["H", 1.0, 0.3333, 0.3436], ["Ga", 0.9987, 0.4976, 0.9984], ["Ga", 0.1685, 0.8323, 0.002], ["Ga", 0.9977, 0.9977, 0.0017], ["Ga", 0.1627, 0.3297, 0.9982], ["Ga", 0.3323, 0.6655, 0.0006], ["Ga", 0.3388, 0.1689, 0.0019], ["Ga", 0.5008, 0.4989, 0.9987], ["Ga", 0.6676, 0.8308, 0.9998], ["Ga", 0.501, 0.0001, 0.9994], ["Ga", 0.6682, 0.3331, 0.9994], ["Ga", 0.8315, 0.6619, 0.0016], ["Ga", 0.8353, 0.1663, 0.9994], ["N", 0.165, 0.6631, 0.0138], ["N", 0.3368, 0.0008, 0.0148], ["N", 0.1673, 0.1662, 0.0134], ["N", 0.3317, 0.4969, 0.0125], ["N", 0.5005, 0.8325, 0.0132], ["N", 0.5045, 0.3362, 0.0139], ["N", 0.665, 0.6638, 0.0143], ["N", 0.832, 0.9987, 0.014], ["N", 0.6675, 0.1661, 0.0129], ["N", 0.8343, 0.4964, 0.0139], ["N", 0.9999, 0.8315, 0.0142], ["N", 0.9997, 0.333, 0.0136], ["Ga", 0.1659, 0.6653, 0.0557], ["Ga", 0.3345, 0.0003, 0.0561], ["Ga", 0.1668, 0.1674, 0.0556], ["Ga", 0.333, 0.4991, 0.055], ["Ga", 0.5003, 0.8335, 0.0554], ["Ga", 0.5015, 0.3347, 0.0557], ["Ga", 0.666, 0.6661, 0.0557], ["Ga", 0.8327, 0.9999, 0.0558], ["Ga", 0.6669, 0.1667, 0.0552], ["Ga", 0.8337, 0.499, 0.0556], ["Ga", 0.9999, 0.833, 0.056], ["Ga", 0.0001, 0.3336, 0.0552], ["N", 0.0, 0.5, 0.0695], ["N", 0.1667, 0.8333, 0.0695], ["N", 0.0, 0.0, 0.0695], ["N", 0.1667, 0.3333, 0.0695], ["N", 0.3333, 0.6667, 0.0695], ["N", 0.3333, 0.1667, 0.0695], ["N", 0.5, 0.5, 0.0695], ["N", 0.6667, 0.8333, 0.0695], ["N", 0.5, 0.0, 0.0695], ["N", 0.6667, 0.3333, 0.0695], ["N", 0.8333, 0.6667, 0.0695], ["N", 0.8333, 0.1667, 0.0695], ["Ga", 0.0, 0.5, 0.1115], ["Ga", 0.1667, 0.8333, 0.1115], ["Ga", 0.0, 0.0, 0.1115], ["Ga", 0.1667, 0.3333, 0.1115], ["Ga", 0.3333, 0.6667, 0.1115], ["Ga", 0.3333, 0.1667, 0.1115], ["Ga", 0.5, 0.5, 0.1115], ["Ga", 0.6667, 0.8333, 0.1115], ["Ga", 0.5, 0.0, 0.1115], ["Ga", 0.6667, 0.3333, 0.1115], ["Ga", 0.8333, 0.6667, 0.1115], ["Ga", 0.8333, 0.1667, 0.1115], ["N", 0.1667, 0.6667, 0.1252], ["N", 0.3333, 1.0, 0.1252], ["N", 0.1667, 0.1667, 0.1252], ["N", 0.3333, 0.5, 0.1252], ["N", 0.5, 0.8333, 0.1252], ["N", 0.5, 0.3333, 0.1252], ["N", 0.6667, 0.6667, 0.1252], ["N", 0.8333, 1.0, 0.1252], ["N", 0.6667, 0.1667, 0.1252], ["N", 0.8333, 0.5, 0.1252], ["N", 0.0, 0.8333, 0.1252], ["N", 1.0, 0.3333, 0.1252], ["Ga", 0.1667, 0.6667, 0.1672], ["Ga", 0.3333, 1.0, 0.1672], ["Ga", 0.1667, 0.1667, 0.1672], ["Ga", 0.3333, 0.5, 0.1672], ["Ga", 0.5, 0.8333, 0.1672], ["Ga", 0.5, 0.3333, 0.1672], ["Ga", 0.6667, 0.6667, 0.1672], ["Ga", 0.8333, 1.0, 0.1672], ["Ga", 0.6667, 0.1667, 0.1672], ["Ga", 0.8333, 0.5, 0.1672], ["Ga", 0.0, 0.8333, 0.1672], ["Ga", 1.0, 0.3333, 0.1672], ["N", 0.0, 0.5, 0.181], ["N", 0.1667, 0.8333, 0.181], ["N", 0.0, 0.0, 0.181], ["N", 0.1667, 0.3333, 0.181], ["N", 0.3333, 0.6667, 0.181], ["N", 0.3333, 0.1667, 0.181], ["N", 0.5, 0.5, 0.181], ["N", 0.6667, 0.8333, 0.181], ["N", 0.5, 0.0, 0.181], ["N", 0.6667, 0.3333, 0.181], ["N", 0.8333, 0.6667, 0.181], ["N", 0.8333, 0.1667, 0.181], ["Ga", 0.0, 0.5, 0.223], ["Ga", 0.1667, 0.8333, 0.223], ["Ga", 0.0, 0.0, 0.223], ["Ga", 0.1667, 0.3333, 0.223], ["Ga", 0.3333, 0.6667, 0.223], ["Ga", 0.3333, 0.1667, 0.223], ["Ga", 0.5, 0.5, 0.223], ["Ga", 0.6667, 0.8333, 0.223], ["Ga", 0.5, 0.0, 0.223], ["Ga", 0.6667, 0.3333, 0.223], ["Ga", 0.8333, 0.6667, 0.223], ["Ga", 0.8333, 0.1667, 0.223], ["N", 0.1667, 0.6667, 0.2367], ["N", 0.3333, 1.0, 0.2367], ["N", 0.1667, 0.1667, 0.2367], ["N", 0.3333, 0.5, 0.2367], ["N", 0.5, 0.8333, 0.2367], ["N", 0.5, 0.3333, 0.2367], ["N", 0.6667, 0.6667, 0.2367], ["N", 0.8333, 1.0, 0.2367], ["N", 0.6667, 0.1667, 0.2367], ["N", 0.8333, 0.5, 0.2367], ["N", 0.0, 0.8333, 0.2367], ["N", 1.0, 0.3333, 0.2367], ["H", 0.3333, 1.0, 0.2586], ["H", 0.1667, 0.1667, 0.2586], ["H", 0.3333, 0.5, 0.2586], ["H", 0.5, 0.8333, 0.2586], ["H", 0.6667, 0.6667, 0.2586], ["H", 0.6667, 0.1667, 0.2586], ["H", 0.8333, 0.5, 0.2586], ["H", 0.0, 0.8333, 0.2586], ["H", 1.0, 0.3333, 0.2586], ["Sc", 0.3617, 0.6822, 0.877], ["O", 0.7925, 0.0727, 0.7988], ["O", 0.1432, 0.1744, 0.8607], ["O", 0.4969, 0.501, 0.6423], ["Hf", 0.8366, 0.9286, 0.7781], ["Sc", 0.8698, 0.2586, 0.8752], ["O", 0.5186, 0.1762, 0.9119], ["O", 0.5046, 0.9981, 0.9591], ["Sc", 0.1176, 0.9024, 0.7799], ["O", 0.3277, 0.1941, 0.6395], ["O", 0.9006, 0.9612, 0.9087], ["O", 0.1556, 0.871, 0.7388], ["O", 0.4843, 0.1597, 0.6858], ["O", 0.8306, 0.662, 0.6435], ["Hf", 0.5921, 0.2915, 0.8754], ["O", 0.2976, 0.0549, 0.7987], ["O", 0.0194, 0.0093, 0.6399], ["O", 0.849, 0.8184, 0.6923], ["O", 0.8378, 0.5482, 0.7276], ["Sc", 0.6733, 0.1639, 0.9346], ["O", 0.0536, 0.3203, 0.9033], ["O", 0.3328, 0.5251, 0.9122], ["O", 0.4042, 0.1321, 0.7415], ["O", 0.4057, 0.3146, 0.8894], ["O", 0.9594, 0.3875, 0.8385], ["O", 0.5753, 0.4376, 0.7819], ["O", 0.9239, 0.4354, 0.7868], ["Hf", 0.8322, 0.5085, 0.6792], ["O", 0.6703, 0.7113, 0.908], ["Hf", 0.3248, 0.9412, 0.8298], ["Sc", 0.8347, 0.5039, 0.9359], ["O", 0.4868, 0.9467, 0.8147], ["O", 0.5514, 0.7983, 0.8597], ["O", 0.4948, 0.4922, 0.9588], ["Sc", 0.1831, 0.022, 0.9449], ["O", 0.6631, 0.0049, 0.6892], ["O", 0.141, 0.7718, 0.8064], ["Hf", 0.9741, 0.145, 0.9311], ["O", 0.6603, 0.4645, 0.9085], ["O", 0.9957, 0.4979, 0.9581], ["O", 0.795, 0.3432, 0.9025], ["O", 0.8295, 0.6486, 0.9626], ["O", 0.9153, 0.8099, 0.7631], ["Sc", 0.9504, 0.7569, 0.7245], ["Hf", 0.9927, 0.578, 0.8202], ["Hf", 0.4909, 0.3251, 0.667], ["O", 0.1703, 0.1533, 0.9175], ["O", 0.3273, 0.3309, 0.6862], ["Hf", 0.3149, 0.9974, 0.71], ["O", 0.5018, 0.6723, 0.687], ["O", 0.1622, 0.5045, 0.6855], ["O", 0.1891, 0.6683, 0.9107], ["O", 0.1966, 0.8542, 0.9631], ["O", 0.1565, 0.333, 0.6418], ["O", 0.295, 0.5043, 0.8559], ["Sc", 0.2646, 0.0999, 0.8829], ["O", 0.0037, 0.9895, 0.8055], ["Sc", 0.4642, 0.2156, 0.778], ["Sc", 0.3365, 0.512, 0.6695], ["Sc", 0.0059, 0.8399, 0.6601], ["O", 0.1184, 0.9234, 0.8606], ["Sc", 0.1553, 0.4904, 0.9361], ["O", 0.153, 0.817, 0.64], ["O", 0.0126, 0.6913, 0.6873], ["O", 0.9942, 0.9911, 0.9612], ["O", 0.6983, 0.2262, 0.8483], ["O", 0.8238, 0.0447, 0.8549], ["O", 0.6386, 0.4785, 0.8508], ["O", 0.3371, 0.8448, 0.6907], ["O", 0.3509, 0.1757, 0.9624], ["Sc", 0.5062, 0.8436, 0.6678], ["Hf", 0.8001, 0.2508, 0.8095], ["O", 0.4865, 0.8209, 0.9128], ["Sc", 0.1796, 0.6858, 0.6677], ["Hf", 0.9939, 0.3368, 0.6678], ["Sc", 0.5052, 0.6605, 0.9366], ["O", 0.6725, 0.8068, 0.9608], ["O", 0.4162, 0.1144, 0.8562], ["Hf", 0.978, 0.9925, 0.8475], ["O", 0.3329, 0.6721, 0.6425], ["O", 0.9241, 0.7017, 0.9107], ["Hf", 0.7638, 0.63, 0.8794], ["O", 0.6493, 0.4947, 0.6866], ["O", 0.7747, 0.1002, 0.9075], ["Sc", 0.8322, 0.8032, 0.9388], ["O", 0.1295, 0.3201, 0.959], ["O", 0.5245, 0.0004, 0.6404], ["O", 0.8114, 0.7962, 0.8555], ["O", 0.2434, 0.9363, 0.9109], ["Sc", 0.6531, 0.5814, 0.8119], ["O", 0.6715, 0.334, 0.9588], ["O", 0.6719, 0.7767, 0.7995], ["Sc", 0.8302, 0.9953, 0.7003], ["Sc", 0.6358, 0.9101, 0.8253], ["Sc", 0.6572, 0.1569, 0.6664], ["Hf", 0.2476, 0.3591, 0.8834], ["Sc", 0.4922, 0.3314, 0.9347], ["O", 0.8367, 0.1975, 0.6411], ["Sc", 0.7712, 0.4619, 0.7673], ["O", 0.9406, 0.6207, 0.8597], ["O", 0.8304, 0.3325, 0.6888], ["O", 0.835, 0.1582, 0.9599], ["Sc", 0.7048, 0.9047, 0.8897], ["O", 0.9911, 0.5041, 0.6444], ["O", 0.3286, 0.6703, 0.9599], ["Hf", 0.1026, 0.7588, 0.8853], ["O", 0.2538, 0.7698, 0.8579], ["O", 0.6616, 0.3371, 0.6434], ["O", 0.6588, 0.8216, 0.6423], ["O", 0.1605, 0.0067, 0.688], ["Hf", 0.3416, 0.8433, 0.9364], ["O", 0.834, 0.594, 0.8035], ["O", 0.8365, 0.0013, 0.7407], ["Hf", 0.1621, 0.1668, 0.6662], ["O", 0.6607, 0.2541, 0.7827], ["O", 0.0041, 0.1754, 0.6875], ["Sc", 0.6637, 0.6748, 0.6673]]}, "definitions": "The barrier for holes is the channel's valence edge less the insulator's, and that for electrons is the insulator's conduction edge less the channel's. By our own rule, the glass's valence edge passes over one filled level for every 20 anions, which in oxides usually puts it 0.2 to 0.7 eV under the highest, and with nitrogen can put it further. Its conduction edge passes over up to as many empty levels that are spread over fewer than ten atoms.", "notes_on_the_results": {"known_limit": "Against 12 measured cases on GaN and SiC, ten of this method's conduction edges were within about 0.8 eV, as often high as low. MgO's was about 3 eV too low, and that of an oxide of Al and Ti 1.5 eV too high. So a change in the barrier for electrons between insulators was no better than predicting none. "}, "run_times": ["r²SCAN and HSE06 on the channel's crystal (4 atoms): 11 s on 16 vCPUs (Intel Xeon).", "melt, quench and vibrations of the glass with PET-MAD, 6 runs (108 atoms): 1,511 to 1,806 s each on 4 vCPUs (AMD EPYC).", "r²SCAN relaxation of the glass in the DFT code, 6 runs (108 atoms): 99 to 429 s each on 16 vCPUs (AMD EPYC).", "levels of the glass in the DFT code, once with HSE06 and twice with dielectric-dependent PBE0, 6 runs (108 atoms): 391 to 631 s each on 16 vCPUs (AMD EPYC).", "melt and quench of the insulator on the channel with PET-MAD, 10 runs (285 atoms): 765 to 2,555 s each on 16 vCPUs (AMD EPYC, Intel Xeon).", "r²SCAN relaxation of the stack in the DFT code, 10 runs (375 atoms): 381 to 980 s each on 16 vCPUs (AMD EPYC, Intel Xeon)."]}